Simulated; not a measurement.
{"formula": "Ca2Pt4Ga3Si", "space_group": "P-4m2", "property": "electric field gradients and quadrupole couplings", "method": {"name": "r²SCAN", "program": "dft", "known_error": "These runs use's own PAW data, which differ from the ground state's."}, "notes": ["The gradients are for atoms at rest. Vzz is the tensor's principal value of largest size. A coupling is the size of eQVzz/h, for the isotope's tabulated quadrupole moment Q (Stone, IAEA, INDC(NDS)-0833, 2021). A site's number counts its element's sites in the structure's order.", "Spin–orbit coupling is left out, which can move the gradients at and beside Pt. In our tests it moved some heavy elements' by next to nothing, and Bi's in Bi₂Se₃ by over half."], "caution": "Some of these results are doubtful; see the notes after them.", "structure": {"cell": {"a": 4.169, "c": 10.526}, "sites": [["Ca", "2g", 0, 0.5, 0.2542], ["Pt", "1a", 0, 0, 0], ["Pt", "1b", 0.5, 0.5, 0], ["Pt", "2g", 0, 0.5, 0.627], ["Ga", "1c", 0.5, 0.5, 0.5], ["Ga", "2g", 0, 0.5, 0.8638], ["Si", "1d", 0, 0, 0.5]], "relaxed_in": "r²SCAN", "starting_structure": "a calculated one from the Alexandria database"}, "values": {"sites": {"Ca": {"Vzz_1e21_V_per_m2": 1.19, "asymmetry": 0.13, "isotope": "43Ca", "quadrupole_coupling_size_MHz": 1.17, "highest_NQR_line_MHz": 0.25}, "Pt1": {"Vzz_1e21_V_per_m2": 9.11, "asymmetry": 0.0, "Vzz_axis": "along c"}, "Pt2": {"Vzz_1e21_V_per_m2": 8.96, "asymmetry": 0.0, "Vzz_axis": "along c"}, "Pt3": {"Vzz_1e21_V_per_m2": 11.5, "asymmetry": 0.25, "Vzz_axis": "at right angles to c"}, "Ga1": {"Vzz_1e21_V_per_m2": -2.84, "asymmetry": 0.0, "isotope": "69Ga", "quadrupole_coupling_size_MHz": 11.7, "highest_NQR_line_MHz": 5.87}, "Ga2": {"Vzz_1e21_V_per_m2": -5.79, "asymmetry": 0.04, "isotope": "69Ga", "quadrupole_coupling_size_MHz": 23.9, "highest_NQR_line_MHz": 12.0}, "Si": {"Vzz_1e21_V_per_m2": -1.91, "asymmetry": 0.0}}}, "ground_state": {"method": "r²SCAN", "program": "dft", "energy_above_hull_meV_per_atom": 31, "magnetic_order": "none"}, "notes_on_the_results": {"notes": ["At Pt1, a coarser mesh of k-points changes the gradient by 7%.", "By Löwdin's projections in the DFT code, Pt1's d orbitals hold 9.01 electrons, and dxy + dx²−y² − (dxz + dyz)/2 − dz² is −0.10, with z along the axis of Vzz; Pt2's d orbitals hold 9.01 electrons, and dxy + dx²−y² − (dxz + dyz)/2 − dz² is −0.09, with z along the axis of Vzz; Pt3's d orbitals hold 9.01 electrons, and dxy + dx²−y² − (dxz + dyz)/2 − dz² is −0.01, with z along the axis of Vzz. These counts move charge from anions to cations, so they compare only between sites with like neighbours, and to about 0.03 electron. A positive imbalance makes Vzz more positive, but uneven p orbitals, which aren't counted, often outweigh it.", "The gradient at Pt1, Pt2 and Pt3 is what is left of large parts that cancel.", "At Ca, Ga1, Ga2 and Si, a coarser mesh of k-points may change the gradient by up to a quarter, or by 0.04 × 10²¹ V/m² where it is small.", "We haven't compared a gradient at Pt1, Pt2 and Pt3 with measurement, so the known error doesn't cover it."]}, "run_times": {"this_property": ["r²SCAN single point with electric field gradients (10 atoms, 2,250 k-points): 2.8 min on 4 vCPUs (Intel Xeon).", "r²SCAN single point with electric field gradients on a coarser k-mesh as a check (10 atoms, 968 k-points): 70 s on 4 vCPUs (Intel Xeon).", "r²SCAN single point (10 atoms, 486 k-points): 36 s on 4 vCPUs (AMD EPYC).", "Together these used 18 vCPU-minutes."]}}